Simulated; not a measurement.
{"step": "CH3NC(CH3)(O)NCH3* → CH3NC(CH3)O* + CH3N*", "face": "Cu(111)", "about": "Part of a network of reactions for the thermal atomic layer deposition of Cu on itself. The slab was cut from the crystal at rev-vdW-DF2's lattice (a = 3.608 Å), and is 6.2 Å thick, with its lowest 50% of atoms held. In rev-vdW-DF2's tests of this slab with Cl, CO and an adatom, a finer k-mesh than the energies' moved an energy of adsorption by up to 0.02 eV (1.4%), a wider cell (where the site was the same) by 0.03 eV (2.2%), and more held layers by 0.04 eV (3.0%), where the percentages are of those energies' mean size.", "method": "Plane-wave PAW DFT in our DFT code. rev-vdW-DF2 made the structures and vibrations, from starts that learned potentials proposed, and r²SCAN+rVV10, optB88-vdW and RPBE are single points on those structures. optB88-vdW is close kin to rev-vdW-DF2, so their agreement shows little, and RPBE has no dispersion, so it binds large fragments too weakly. A star marks what is adsorbed. Each fragment is alone in its cell on a clean face, where a film that grows is crowded and rough. Energies are electronic, with no zero-point energy unless they say so. The slab is Cu64, with its lowest 32 atoms held, in a cell of 0.90 nm² by 25 Å, with a dipole correction. Its k-mesh is 2×2 shifted for structures and 4×4 shifted for energies, which are extrapolated from a Gaussian smearing of 0.2 eV. Each energy had a search for lower electronic states. rev-vdW-DF2's also tested for a magnet, and the other methods have spin only where it found one. Wavenumbers are with the slab held still, so by the reduced mass the stretch of a bond to one of its atoms is too low, by up to about half where that atom is much the lighter. Reactants and products are each at their lowest found, and apart, from runs that aren't among those timed here. Atoms count as bonded within 1.22 times the sum of their covalent radii plus 0.1 Å, and hollows of different stacking aren't told apart.", "search": "The learned potential PET-MAD began 18 scans and 40 guesses with the bonds half made, and refined the lowest, which it also tried at 24 other places. Another learned potential climbed from 32 copies of the lowest tops. DFT tried 4 of the lowest paths, and a lower one may exist. Moves between sites and conformers are taken to be faster than the step. One calculator jumped between all these structures, which is the likely cause of any warning on its trajectory's energy.", "known_errors": ["Against 15 barriers of small molecules on Ru, Rh, Ir and NiAl, derived from measurements (three are those of functionals that match molecular beams, one of them RPBE), the mean absolute error was 0.41 eV (46% of the mean size) in rev-vdW-DF2, 0.50 (55%) in r²SCAN+rVV10, 0.35 (39%) in optB88-vdW and 0.16 (18%) in RPBE. On average rev-vdW-DF2 put the 7 from the gas 0.56 eV (77%) too low, the 5 splittings on the surface 0.29 eV (31%) too low and the 3 recombinations 0.28 eV (22%) too high. In rev-vdW-DF2, 29 differences between them of over 0.2 eV (0.87 on average) were 58% off, and 86% had the right sign. So rev-vdW-DF2 missed our pass mark (0.2 eV and 25%, with differences under 50% off and 85% right in sign). RPBE met it. Trends between faces are barely tested. No measured case had a halogen, a precursor or a large ligand, or was on Mo or a silicide.", "A random 162 steps were searched again on PET-MAD alone, about three times as hard and from another seed. In rev-vdW-DF2 its top was over 0.1 eV lower (about 14% of a typical barrier) in 24, and that much higher in 11. Only 10 of the lower ones were converged saddles that lead to the products, and those were at most 0.5 eV lower.", "As a test of the program alone, VASP made r²SCAN+rVV10 single points on the same structures for 1099 steps of smaller fragments without spin. Its barriers differed from our DFT code's by a mean 0.004 eV (0.6% of their mean size), and by at most 0.03."], "outcome": "The top is a saddle that was converged on DFT's forces, with a negative curvature along its mode. DFT relaxations from its two sides gave the structures before and after it. Those could stop at 0.05 eV/Å, so either may be a shelf and no true minimum.", "top_above_the_reactants_eV": {"rev-vdW-DF2": 0.32, "r²SCAN+rVV10": 0.31, "optB88-vdW": 0.3, "RPBE": 0.29, "range": "0.03 eV, 10% of their mean size (0.02 eV without RPBE)"}, "reaction_energy_eV": {"rev-vdW-DF2": -1.4, "r²SCAN+rVV10": -1.45, "optB88-vdW": -1.44, "RPBE": -1.82, "range": "0.42 eV, 27% of their mean size (0.05 eV without RPBE)", "signs": "agree"}, "rates": {"about": "By transition-state theory, at kT/h over the highest in free energy of the top and the two sides, with no tunnelling, diffusion or count of equivalent paths. Where two fragments meet, a constant is per site, and is to be multiplied by both coverages. The adsorbate's atoms vibrate harmonically on a rigid slab, with imaginary modes and those under 50 cm⁻¹ raised to that, which understates the entropy of what is loosely bound.", "°C": [200, 300, 400], "forward": {"rev-vdW-DF2_zero_point_change_to_the_top_eV": -0.06, "rev-vdW-DF2_prefactor_over_the_top_at_300_°C_per_s": "1.9e+13", "log10_rate_constant_per_s": {"rev-vdW-DF2": [10.4, 11.0, 11.4], "r²SCAN+rVV10": [10.6, 11.1, 11.5], "optB88-vdW": [10.7, 11.2, 11.6], "RPBE": [10.7, 11.3, 11.6], "range": [0.3, 0.3, 0.2], "range_without_RPBE": [0.3, 0.2, 0.2]}}, "backward": {"rev-vdW-DF2_zero_point_change_to_the_top_eV": -0.04, "rev-vdW-DF2_prefactor_over_the_top_at_300_°C_per_s": "1.2e+11", "log10_rate_constant_per_s": {"rev-vdW-DF2": [-6.8, -3.7, -1.5], "r²SCAN+rVV10": [-7.2, -4.0, -1.8], "optB88-vdW": [-6.9, -3.8, -1.6], "RPBE": [-10.9, -7.1, -4.4], "range": [4.1, 3.4, 2.9], "range_without_RPBE": [0.4, 0.3, 0.3]}}}, "in_rev-vdW-DF2": {"apart": {"CH3NC(CH3)(O)NCH3*": "N to 2 Cu (×2); O to 1 Cu", "CH3N*": "N to 3 Cu", "CH3NC(CH3)O*": "N to 1 Cu; O to 1 Cu"}, "along_the_path": {"before": {"eV_against_the_top_on_the_structures_mesh": -0.35, "parting_C6–N12_Å": 1.52, "bonded": "N to 2 Cu (×2); O to 1 Cu"}, "top": {"eV_against_the_top_on_the_structures_mesh": 0.0, "parting_C6–N12_Å": 2.0, "bonded": "N to 2 Cu (×2); O to 1 Cu"}, "after": {"eV_against_the_top_on_the_structures_mesh": -1.73, "parting_C6–N12_Å": 3.77, "bonded": "N to 1 Cu; O to 1 Cu; N to 3 Cu"}}, "at_the_top": {"bonds_to_the_slab_Å": {"N5–Cu(s)": [2.0, 2.15], "O11–Cu(s)": [1.92], "N12–Cu(s)": [1.93, 2.03]}, "own_bonds_Å": {"C1–N5": 1.47, "N5–C6": 1.43, "C6–C7": 1.51, "C6–O11": 1.29, "N12–C13": 1.46}, "bader_charge_e": -1.19, "bader_charges_e": {"C1": 0.32, "N5": -1.01, "C6": 1.16, "C7": 0.03, "O11": -1.13, "N12": -0.92, "C13": 0.32}, "work_function_eV": {"clean": 5.02, "with_it": 4.19}, "d_band_centre_of_the_bonded_atoms_when_clean_eV": -2.44, "largest_move_of_a_slab_atom_Å": 0.26, "wavenumbers_cm-1": "418i 82 97 110 150 179 203 220 225 249 272 279 297 347 373 394 523 553 567 751 960 984 988 1036 1046 1063 1068 1094 1178 1324 1346 1369 1383 1391 1405 1406 1427 1436 1443 2776 2878 2885 2923 2935 2947 2951 3026 3062", "structure_Å": "C1 0.00 0.00 2.70; H2 -0.45 -0.47 3.59; H3 0.54 -0.80 2.16; H4 0.74 0.75 3.03; N5 -1.03 0.56 1.82; C6 -1.83 1.59 2.39; C7 -1.80 1.81 3.89; H8 -0.79 1.87 4.31; H9 -2.35 2.73 4.11; H10 -2.33 0.96 4.36; O11 -3.00 1.79 1.87; N12 -0.79 3.13 1.64; C13 0.09 3.76 2.62; H14 -0.52 4.29 3.38; H15 0.77 4.52 2.19; H16 0.73 3.03 3.14; Cu(s) -1.59 -0.42 0.16; Cu(s) -0.22 1.78 0.24; Cu(s) -3.01 1.80 -0.05; Cu(s) -1.61 4.05 0.15"}}, "run_times": ["a search for a fragment's poses with the learned potential PET-MAD (80 atoms): 913 s on 16 vCPUs (Intel Xeon).", "a search for a step's saddles with the learned potential PET-MAD (80 atoms): 563 s on 16 vCPUs (Intel Xeon).", "rev-vdW-DF2 search for a saddle and its ends in our DFT code, with the learned potential PET-MAD choosing the steps, 2 runs (80 atoms): 854 to 856 s each on 16 vCPUs (AMD EPYC, Intel Xeon).", "rev-vdW-DF2 relaxation of a slab in our DFT code (64 atoms): 33 s on 16 vCPUs (AMD EPYC).", "rev-vdW-DF2 single point on a slab in our DFT code, with a search for lower electronic states, 3 runs (64 to 80 atoms): 22 to 601 s each on 16 vCPUs (AMD EPYC).", "r²SCAN+rVV10 single point on a slab in our DFT code, with a search for lower electronic states, 2 runs (64 to 80 atoms): 210 to 656 s each on 16 vCPUs (AMD EPYC, Intel Xeon).", "optB88-vdW single point on a slab in our DFT code, with a search for lower electronic states, 2 runs (64 to 80 atoms): 73 to 86 s each on 16 vCPUs (AMD EPYC, Intel Xeon).", "RPBE single point on a slab in our DFT code, with a search for lower electronic states, 2 runs (64 to 80 atoms): 45 to 50 s each on 16 vCPUs (AMD EPYC).", "searches for saddles and their ends with a learned potential, and not DFT (80 atoms): 22 s on one shared H100.", "rev-vdW-DF2 force constants of an adsorbate by finite differences in our DFT code, 3 runs (80 atoms): 559 to 1,114 s each on 16 vCPUs (AMD EPYC, Intel Xeon)."]}